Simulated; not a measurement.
{"formula": "NdSeF", "space_group": "P4/nmm", "property": "effective masses", "method": {"name": "r²SCAN without spin–orbit coupling or phonons, as the bare bands' conductivity masses, averaged over each edge's carriers at 300 K", "program": "Our DFT code and BoltzTraP2 26.3.1", "known_error": "We have no test with 4f electrons in the core, and in our tests against HSE06 with spin–orbit coupling, r²SCAN's mean masses were 8% off for the electrons of 12 semiconductors and 13% off for the holes of nine, which were mostly too light."}, "notes": ["A carrier's mass is the harmonic mean over directions.", "The distance to the next band is the least at one k-point, among the states within 0.1 eV of the edge.", "Real 4f levels, which are left out, can lie within the gap, and then take the place of a band edge.", "Spin–orbit coupling splits a degenerate valence top, and can make the holes' density-of-states mass lighter.", "The remaining notes are on the crystal's structure and ground state.", "Nd is calculated as trivalent, with its 4f electrons held in the core, so their moment and levels are left out. Its PAW file is pslibrary's, regenerated with an added f projector that was set by agreement with VASP.", "The gap in r²SCAN is typically 20 to 30% too narrow, by our tests."], "caution": "The crystal's structure or ground state is in some doubt; see the notes after the results.", "values": {"electron_mass_mₑ": 0.39, "electron_masses_by_direction_mₑ": {"in the ab plane": 0.3, "along c": 1.0}, "electron_density_of_states_mass_mₑ": 0.45, "effective_density_of_conduction_states_at_300_K_per_cm3": 7.5e+18, "conduction_bottom_at": "Γ", "distance_to_the_next_conduction_band_eV": 1.37, "hole_mass_mₑ": 0.55, "hole_masses_by_direction_mₑ": {"in the ab plane": 0.37, "along c": 7.2}, "hole_density_of_states_mass_mₑ": 1.6, "effective_density_of_valence_states_at_300_K_per_cm3": 4.9e+19, "valence_top_at": "Γ", "distance_to_the_next_valence_band_eV": 0.0}, "structure": {"origin_choice": 2, "cell": {"a": 4.042, "c": 7.156}, "sites": [["Nd", "2c", 0.25, 0.25, 0.2168], ["Se", "2c", 0.25, 0.25, 0.6474], ["F", "2a", 0.75, 0.25, 0]], "relaxed_in": "r²SCAN", "starting_structure": "a calculated one from the Materials Project"}, "ground_state": {"method": "r²SCAN", "program": "our DFT code", "energy_above_hull_meV_per_atom": 0, "magnetic_order_without_4f_moments": "none"}, "notes_on_the_results": {"notes": ["Two bands meet at the valence top.", "The remaining notes are on the crystal's structure and ground state.", "Only estimates put some other structures of this formula higher, so one may still be lower. They rest partly on a stored DFT result in VASP's r²SCAN+rVV10, shifted by a fit to the scale of our DFT code's r²SCAN, and partly on a structure that a learned potential relaxed, and DFT didn't."]}, "run_times": {"this_property": ["Our DFT code, r²SCAN single point with band energies, 7 runs (6 atoms, 72 k-points): from 7 s (bands at 50 k-points) to 17 s (bands at 320 k-points) on 4 vCPUs (AMD EPYC), summing to 79 s.", "BoltzTraP2, band interpolation and Boltzmann transport (6 atoms, 4 bands, 517 irreducible k-points): 15 s on 4 vCPUs (Intel Xeon).", "Together these used 6.3 vCPU-minutes."]}}